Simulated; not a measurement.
{"formula": "Li3Ag3ZnF8", "space_group": "R-3m", "property": "orbital make-up of the electronic states", "method": {"name": "r²SCAN, with Löwdin's projections of the states", "program": "our DFT code", "known_error": "In our tests on 61 crystals, our DFT code and VASP agreed within 0.05 eV on a centre and 1 point on a share nine times in ten, but another choice of orbitals often changes a share by 10 to 60% of itself, and typically moves a centre by 0.1 eV, or by 0.3 for an early metal's d and 0.7 for a metal's p."}, "notes": ["Our DFT code projects the states on free atoms' orbitals, made orthogonal by Löwdin's method, and our own script averages over energy, so counts and shares are approximate.", "A shell's centre is the mean energy of the middle 80% of its filled states, over all its element's atoms, and its marks are the means around their 10% and 90% points. Its count includes its share of the bonds, so a formally empty shell has one too.", "What a shell has below the lowest energy that is counted, as in the 2s bands of N, O and F, is left out, so its count can be short.", "In our tests against measurement (in arXiv:1505.05245 and arXiv:2007.11150), r²SCAN put the d states of Zn and Cd 1.6 to 3.2 eV too high.", "Energies are from the valence-band top, and states are counted down to −12 eV, or −17 for Zn 3d. A shell may have gaps between its marks, so its centre is a mean and needn't be a level. Weight in a distant band can pull a mark far out, and the centre too.", "The shares of the highest filled and the lowest empty state are means over any states that are degenerate with them. Those within 0.3 eV can differ, since a flatter band nearby can outweigh that state.", "The remaining notes are on the crystal's structure and ground state.", "r²SCAN puts Cu's and Ag's filled d levels too high, so such a compound's gap is typically 1 to 2 eV too narrow, and can close."], "caution": "Some of these results are doubtful; see the notes after them.", "structure": {"cell": {"a": 5.929, "c": 17.345}, "sites": [["Li", "9d", 0.5, 0, 0.5], ["Ag", "9e", 0.5, 0, 0], ["Zn", "3b", 0, 0, 0.5], ["F", "6c", 0, 0, 0.2276], ["F", "18h", 0.1642, 0.8358, 0.5638]], "relaxed_in": "r²SCAN", "starting_structure": "a calculated one from the Alexandria database"}, "values": {"filled_shells": {"Ag 4d": {"electrons_per_atom": 9.9, "centre_eV": -1.03, "lower_mark_eV": -3.1, "upper_mark_eV": -0.2}, "Zn 3d": {"electrons_per_atom": 10.0, "centre_eV": -3.61, "lower_mark_eV": -5.0, "upper_mark_eV": -1.2}, "F 2p": {"electrons_per_atom": 5.8, "centre_eV": -3.18, "lower_mark_eV": -4.8, "upper_mark_eV": -1.0}}, "shares_within_0.3_eV_of_the_valence_band_top_percent": {"Ag 4d": 74, "F 2p": 24, "Zn 3d": 1, "the rest": 1}, "shares_within_0.3_eV_of_the_conduction_band_bottom_percent": {"F 2p": 12, "Ag 4d": 6, "the rest": 83}, "shares_of_the_highest_filled_state_percent": {"Ag 4d": 65, "F 2p": 33, "Zn 3d": 1, "the rest": 1}, "shares_of_the_lowest_empty_state_percent": {"F 2p": 9, "Ag 4d": 6, "the rest": 85}}, "ground_state": {"method": "r²SCAN", "program": "our DFT code", "energy_above_hull_meV_per_atom": 33, "magnetic_order": "none"}, "notes_on_the_results": {"notes": ["The rest of the states lies in shells that aren't named, such as most elements' outer s, or in no orbital, as between the atoms. At the conduction-band bottom it is so large that the named shells are a poor description. Most metals' empty p shells aren't projected on, so their neighbours' counts and shares take in part of that weight.", "The remaining notes are on the crystal's structure and ground state.", "The crystal's relaxation began in space group C2/m with 15 atoms in the primitive cell, and ended within 0.03 Å of the higher symmetry of space group R-3m."]}, "run_times": {"this_property": ["Our DFT code, r²SCAN single point with density of states (15 atoms, 6×6×6 k-mesh, 13×13×13 k-mesh for the density of states): 1.8 min on 16 vCPUs (Intel Xeon)."]}}